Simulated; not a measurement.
{"formula": "Y12Fe6Ge", "space_group": "Im-3", "property": "Bader charges", "method": {"name": "r²SCAN, with Bader's analysis of the density", "program": "our DFT code", "known_error": "In our tests on over 100 crystals, our DFT code's and VASP's mean charges of an element differed by 0.01 e in the median, and by about 0.3 e at most, in perchlorates, where our DFT code's match a calculation with all the electrons."}, "notes": ["A Bader charge is not an oxidation state: in a salt it's usually smaller, and in an alloy it also counts how the atoms share the space.", "Our own script averages the atoms' charges, and gives any maximum of the density on a bond between two like atoms of a non-metal or metalloid to those atoms.", "Electrons between the atoms, as in an electride, count as an atom's unless the density has a maximum there.", "The remaining notes are on the crystal's structure and ground state.", "r²SCAN puts the magnetic metals Cr, Fe and Co too low in energy beside many of their compounds, so one that has been made can seem unstable, most of all where that element is among its competing phases.", "r²SCAN can give a metal moments that are too large, or that the real one lacks, and can choose the wrong order."], "structure": {"cell": {"a": 9.772}, "sites": [["Y", "24g", 0, 0.1933, 0.2949], ["Fe", "12e", 0.1115, 0, 0.5], ["Ge", "2a", 0, 0, 0]], "relaxed_in": "r²SCAN", "starting_structure": "a guess, made by putting other elements into a known structure and scaling its cell"}, "values": {"mean_charges_e": {"Y": 1.17, "Fe": -1.81, "Ge": -2.36}, "mean_basin_volumes_Å3": {"Y": 20.7, "Fe": 27.7, "Ge": 43.1}, "electrons_outside_the_atoms_per_formula_unit": 0.83}, "ground_state": {"method": "r²SCAN", "program": "our DFT code", "energy_above_hull_meV_per_atom": 125, "magnetic_order": "ferromagnetic"}, "notes_on_the_results": {"notes": ["The density has maxima away from the nuclei, whose 0.83 electrons per formula unit belong to no atom."]}, "run_times": {"this_property": ["Our DFT code, r²SCAN single point with Bader charges (19 atoms, 6×6×6 k-mesh, spin-polarised): 1.9 min on 16 vCPUs (Intel Xeon)."]}}